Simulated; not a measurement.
{"formula": "Hf2ZrTi3N6", "space_group": "C2/m", "property": "electric field gradients and quadrupole couplings", "method": {"name": "r²SCAN", "program": "dft", "known_error": "In our tests on 74 crystals, 83 quadrupole couplings of various elements lay typically 10% from the measured ones, and within 25% four times in five, though small ones can be far off."}, "notes": ["The gradients are for atoms at rest. Vzz is the tensor's principal value of largest size. A coupling is the size of eQVzz/h, for the isotope's tabulated quadrupole moment Q (Stone, IAEA, INDC(NDS)-0833, 2021). A site's number counts its element's sites in the structure's order.", "Spin–orbit coupling is left out, which can move the gradients at and beside Hf. In our tests it moved some heavy elements' by next to nothing, and Bi's in Bi₂Se₃ by over half."], "caution": "Some of these results are doubtful; see the notes after them.", "values": {"sites": {"Hf": {"Vzz_1e21_V_per_m2": -0.99, "asymmetry": 0.25, "isotope": "177Hf", "quadrupole_coupling_size_MHz": 80.4, "highest_NQR_line_MHz": 17.1}, "Zr": {"Vzz_1e21_V_per_m2": 0.13, "asymmetry": 0.67, "isotope": "91Zr", "quadrupole_coupling_size_MHz": 0.558, "highest_NQR_line_MHz": 0.156}, "Ti1": {"Vzz_1e21_V_per_m2": -1.03, "asymmetry": 0.08, "isotope": "49Ti", "quadrupole_coupling_size_MHz": 6.16, "highest_NQR_line_MHz": 1.32}, "Ti2": {"Vzz_1e21_V_per_m2": 0.44, "asymmetry": 0.28, "isotope": "49Ti", "quadrupole_coupling_size_MHz": 2.63, "highest_NQR_line_MHz": 0.56}, "N1": {"Vzz_1e21_V_per_m2": 0.16, "asymmetry": 0.82, "Vzz_axis": "at 83° to its shortest bond (to Ti)", "isotope": "14N", "quadrupole_coupling_size_MHz": 0.082, "highest_NQR_line_MHz": 0.078}, "N2": {"Vzz_1e21_V_per_m2": -0.16, "asymmetry": 0.65, "Vzz_axis": "at 22° to its shortest bond (to Ti)", "isotope": "14N", "quadrupole_coupling_size_MHz": 0.08, "highest_NQR_line_MHz": 0.073}}}, "structure": {"cell": {"a": 5.411, "b": 9.374, "c": 5.36, "beta": 109.66}, "sites": [["Hf", "4g", 0, 0.3335, 0], ["Zr", "2a", 0, 0, 0], ["Ti", "2d", 0, 0.5, 0.5], ["Ti", "4h", 0, 0.1664, 0.5], ["N", "4i", 0.2509, 0, 0.7389], ["N", "8j", 0.2443, 0.331, 0.7397]], "relaxed_in": "r²SCAN", "starting_structure": "a calculated one from the Alexandria database"}, "ground_state": {"method": "r²SCAN", "program": "dft", "energy_above_hull_meV_per_atom": 59, "magnetic_order": "none"}, "notes_on_the_results": {"notes": ["At N1, a coarser mesh of k-points changes the gradient by 8%.", "At N2, a coarser mesh of k-points changes the gradient by 7%.", "By Löwdin's projections, N1's p orbital along the axis of Vzz holds 1.43 electrons, and the two across it 1.43 each on average; N2's p orbital along the axis of Vzz holds 1.43 electrons, and the two across it 1.43 each on average. These counts move charge from anions to cations, so they compare only between sites with like neighbours, and to about 0.03 electron. In our tests an imbalance of under 0.2 electron followed the gradient poorly.", "At Hf, Zr, Ti1 and Ti2, a coarser mesh of k-points may change the gradient by up to a quarter, or by 0.04 × 10²¹ V/m² where it is small.", "Where the asymmetry is near 1, Vzz's sign and axis say little."]}, "run_times": {"this_property": ["r²SCAN single point with electric field gradients, 2 runs (12 atoms): 13 s (9×9×9 k-mesh) and 30 s (1,470 k-points) on 16 vCPUs (AMD EPYC).", "r²SCAN single point (12 atoms, 9×9×9 k-mesh): 22 s on 16 vCPUs (AMD EPYC).", "Together these used 17 vCPU-minutes."]}}